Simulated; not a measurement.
{"formula": "Ba2NiIr", "space_group": "R3m", "property": "magnetic moments under pressure", "method": {"name": "r²SCAN+rVV10, from cells of slightly less and more volume with the shape and atoms relaxed, at 0 K", "program": "dft", "known_error": "In our tests of r²SCAN on three strongly magnetic metals, the net moment's fall with pressure was within 12% of the measured one in two of them, but three times too small in YFe₂, and in 29 crystals whose d ln m/d ln V was 1 or more, another meta-GGA found no magnetic order in half, and typically differed by a factor of two in the rest."}, "notes": ["Its molecules, chains or layers are only weakly bound to one another, so the modulus, and any slope per GPa, is rough.", "The values leave out spin–orbit coupling.", "The remaining notes are on the crystal's structure and ground state.", "r²SCAN+rVV10 can give a metal moments that are too large, or that the real one lacks, and can choose the wrong order."], "caution": "Some of these results are doubtful; see the notes after them.", "values": {"log_moment_slope_with_log_volume": -1.51, "hydrostatic_bulk_modulus_GPa": 18.5}, "structure": {"cell": {"a": 4.25, "c": 25.338}, "sites": [["Ba", "3a", 0, 0, 0], ["Ba", "3a", 0, 0, 0.1617], ["Ni", "3a", 0, 0, 0.4141], ["Ir", "3a", 0, 0, 0.7476]], "relaxed_in": "r²SCAN+rVV10", "starting_structure": "a calculated one from the Open Quantum Materials Database"}, "ground_state": {"method": "r²SCAN+rVV10", "program": "dft", "energy_above_hull_meV_per_atom": 16, "magnetic_order": "ferromagnetic", "kind_of_order_is_decided_in_this_method": false}, "notes_on_the_results": {"notes": ["With 2% less and more volume (steps of 0.02 in ln V), and the shape and atoms relaxed, in the same magnetic order, the pressure changes by +0.39 and −0.35 GPa, which is a bulk modulus of 18.5 GPa. Each 1% of volume changes a by 0.13% and c by 0.73%.", "The integral of the spin density's size, which is 0.18 μB per atom, changes by +2.89% when squeezed and by −3.14% when stretched, so d ln m/d ln V is −1.51. The net moment changes by +0.019 and −0.019 μB per formula unit.", "In this method a strain lowers the structure's energy, so it is mechanically unstable, and these results are for it with its symmetry kept.", "The remaining notes are on the crystal's structure and ground state.", "The magnetic order is undecided, since a rougher run with opposed spins, which are slight within the atomic spheres, ended near or below parallel spins and wasn't followed up.", "Spin–orbit coupling takes the ground state's density of states at the Fermi level from 0.36 to 0.45 per eV per atom."]}, "run_times": {"this_property": ["r²SCAN+rVV10 relaxation in a fixed cell, 5 runs (4 atoms, 2,048 k-points, spin-polarised): from 36 s (1 step) to 59 s (3 steps) on 16 vCPUs (AMD EPYC), summing to 3.7 min."]}}